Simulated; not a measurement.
{"film": "amorphous InGaZnO₄", "defect": "an oxygen vacancy", "method": "Plane-wave PAW DFT in VASP 6.6.1, with the potentials In_d, Ga_d_GW, Zn, O and H, at 450 eV, in a periodic amorphous cell of about 72 metal atoms, made self-consistent at the one k-point (¼, ¼, ¼). Each run begins with a rough one in PBEsol, which in a charged cell gives a BRMIX warning, as it starts from neutral atoms. Every run is a single point at a structure that r²SCAN relaxed in our DFT code, in a cell that a learned potential had quenched. A defect's structure is a minimum from a search about one site. It needn't be the lowest there, nor its charge the stable one. The cell has one defect for about 100 O, and a uniform background cancels any charge. Its O are matched to the perfect film's by the least movement, which also names any vacant site, and a distance from the defect is from the nearest of that site and its H. r²SCAN and LAK are meta-GGAs, and HSE06 is a screened hybrid. A quadrupole coupling, as NMR sees it, is C_Q = eQV_zz/h, where V_zz is the largest principal value in size of the electric field gradient at the nucleus, with the atoms at rest and no spin. η is that tensor's asymmetry, from 0 to 1, and near 1 the sign of C_Q means little. Q is 2.85783 for ²H, −25.58 for ¹⁷O, 772 for ¹¹⁵In, 107 for ⁷¹Ga and 122 for ⁶⁷Zn, in mb (Pyykkö, Mol. Phys. 116, 1328, 2018), the last good to 8%. The cores are frozen, so their polarisation is left out. The atoms described are any H, any hydroxyl's O, the nearest metal to any H on metal and, where electrons are trapped, the nearby metal or pair of metals whose spheres gain most s electrons in r²SCAN. Beside an H, those must also match the metals that hold the electrons in our DFT code. If that leaves no O or no metal, the most changed one is added, which is that within 4 Å whose 1s level the defect moves most, up or down. In, Ga and Zn count as bonded to O within 2.65, 2.35 and 2.5 Å, and to H within 2.45, 2.2 and 2.25, and H to O within 1.3.", "film's_making": "The film is modelled by 8 cubic, periodic and stoichiometric cells of 168 atoms, with no surface and no hydrogen of their own. A learned potential cooled each from a melt, at 10 K/ps from 1,900 to 700 K, at no pressure. r²SCAN relaxed the cells to zero pressure, though a cube keeps a shear stress of about 1 GPa, and aged them: it put a vacancy (neutral, and +2) or a proton at each O, or a hydride beside each metal atom, relaxed, undid that and relaxed again, and kept any form that was over 0.04 eV lower with no O–O or metal–metal bond. A wider search can still find lower ones. A sputtered or ALD film isn't made so, and its structure may differ.", "known_errors": "Against PySCF's r²SCAN with all electrons in 11 small molecules, the gradients at In, Ga and Zn were on average 10 to 12% too small with the usual potentials, and 2 to 4% with semicore ones, which free the next s and p shells. With either they were about 4% too small at O, and 3% too large at H. In four cells of amorphous InGaZnO₄, semicore potentials raised In's by 10%, Ga's by 9% and Zn's by 4%. No value here is corrected for that. In five defects' cells with the usual potentials, a cutoff of 600 eV or four k-points moved an element's in r²SCAN by under 1% on average. No larger cell was tried, and no second code has repeated a film.", "lab_check": "Against seven measured couplings of Zn, Ga and O in crystalline oxides and hydroxides, r²SCAN's median miss was 20%, which misses our bar of 15%, LAK's 20% and HSE06's 18%. r²SCAN's were 20 to 26% too small at three Ga, 43% at the one Zn, and up to 17% too large at three O. With semicore potentials, which we tried afterwards, its median miss was 18%. We found none at In or H, or in a film.", "series": "Quadrupole couplings: oxygen vacancies in amorphous InGaZnO₄", "cell": {"name": "cell 4, site 162", "atoms_with_no_defect": "In24 Ga24 Zn24 O96", "side_Å": 12.96, "film's_density_g/cm³": 5.84}, "charge": "0", "metals_about_the_vacant_site_in_the_perfect_film": "InGaZn", "atoms_within_4_Å_of_the_defect_or_described_below,_by_their_numbers_in_this_cell,_xyz_in_Å": "the vacant site: 0.00 0.00 0.00; Zn 56: -0.18 -1.64 0.35; Ga 26: -1.21 -0.14 -1.25; O 78: 1.38 -1.29 1.50; O 95: 1.97 1.11 -1.08; In 6: -0.16 1.40 2.12; Ga 27: 0.60 2.31 -1.15; O 112: -0.78 1.51 -2.06; In 12: 2.78 0.05 0.72; O 148: -2.06 -1.61 1.33; O 128: 1.08 -1.89 -2.00; O 159: 0.28 2.90 0.60; Ga 28: 2.13 -0.40 -2.14; O 79: -3.06 0.05 -0.68; O 157: -2.25 1.41 1.80; O 74: 2.03 1.54 2.01; O 86: -1.65 -1.33 -2.67; O 119: -0.39 -0.23 3.45; Ga 41: -3.27 -0.10 1.29; O 98: -0.88 -3.45 -0.26; O 101: 3.45 -1.00 -0.94; Ga 46: 1.21 -1.38 3.32", "about_this_form": ["In r²SCAN this form's highest filled level lies 0.3 to 0.7 eV under the conduction edge. ", "The film doesn't go back once this defect is undone, so its changes include a lasting rearrangement."], "nuclei": [{"nucleus": "¹⁷O of atom 78", "is": "the most changed O within 4 Å", "neighbours_(and_how_many_O_each_metal_has)": "Ga at 1.82 Å (4 O), Zn at 1.97 Å (3 O), In at 2.09 Å (5 O)", "from_the_defect_Å": 2.41, "in_the_perfect_film": "Ga at 1.85 Å (4 O), Zn at 2.05 Å (5 O), In at 2.16 Å (5 O), Zn at 2.23 Å (4 O)", "moved_from_there_Å": 0.65, "in_the_perfect_film_in_r²SCAN": {"C_Q_MHz": 2.26, "η": 0.77}, "C_Q_MHz": {"r²SCAN": 5.48, "LAK": 5.15, "HSE06": 5.64}, "η": {"r²SCAN": 0.37, "LAK": 0.38, "HSE06": 0.35}}, {"nucleus": "⁷¹Ga of atom 26", "is": "a metal with a share of the trapped electrons", "neighbours": "O at 1.89, 1.90 and 1.95 Å; nearest metal Zn at 2.42 Å", "from_the_defect_Å": 1.75, "in_the_perfect_film": "O at 1.81, 1.85, 1.86 and 1.87 Å; nearest metal Zn at 2.71 Å", "moved_from_there_Å": 0.24, "s_electrons_gained_in_r²SCAN": 0.13, "in_the_perfect_film_in_r²SCAN": {"C_Q_MHz": -12.4, "η": 0.58}, "C_Q_MHz": {"r²SCAN": 16.4, "LAK": -17.7, "HSE06": -17.6}, "η": {"r²SCAN": 0.91, "LAK": 0.96, "HSE06": 0.97}}, {"nucleus": "⁶⁷Zn of atom 56", "is": "a metal with a share of the trapped electrons", "neighbours": "O at 1.97, 2.04 and 2.12 Å; nearest metal Ga at 2.42 Å", "from_the_defect_Å": 1.68, "in_the_perfect_film": "O at 1.97, 1.98, 2.05, 2.25 and 2.29 Å; nearest metal Ga at 2.92 Å", "moved_from_there_Å": 0.39, "s_electrons_gained_in_r²SCAN": 0.08, "in_the_perfect_film_in_r²SCAN": {"C_Q_MHz": -23.8, "η": 0.51}, "C_Q_MHz": {"r²SCAN": 17.0, "LAK": 17.9, "HSE06": 18.2}, "η": {"r²SCAN": 0.42, "LAK": 0.31, "HSE06": 0.28}}], "other_atoms_within_4_Å": {"columns": "the atom (and its neighbours), its distance from the defect in Å, C_Q in MHz in the perfect film in r²SCAN, the same here in r²SCAN, LAK and HSE06, and η here in r²SCAN", "rows": ["O 95 (InGa2, was Ga2Zn) 2.51 6.09 4.79 4.48 5.01 0.45", "In 6 (5 O, was 6 O) 2.54 131 216 214 228 0.38", "Ga 27 (4 O) 2.65 -19.3 19.2 19.1 20.0 0.51", "O 112 (InGa2) 2.67 5.23 4.21 3.83 4.40 0.17", "In 12 (5 O) 2.87 -253 -241 -238 -255 0.06", "O 148 (InGa2Zn) 2.93 -2.04 -2.04 2.09 -2.16 0.96", "O 128 (InGa2, was InGa2Zn) 2.96 2.96 3.81 3.66 4.06 0.65", "O 159 (InGa2Zn) 2.98 -2.45 2.16 2.08 2.22 0.33", "Ga 28 (4 O) 3.05 20.0 24.0 24.0 24.9 0.47", "O 79 (InGa2Zn) 3.14 3.52 3.13 2.90 3.25 0.70", "O 157 (In2Ga) 3.21 5.27 5.58 5.20 5.85 0.38", "O 74 (In2Zn2) 3.25 -1.96 1.32 1.32 1.35 0.82", "O 86 (InGaZn) 3.41 -3.99 -2.66 -2.49 -2.79 0.84", "O 119 (In3Ga) 3.48 -1.73 -2.40 -2.26 -2.50 0.92", "Ga 41 (5 O) 3.51 9.1 -15.0 -15.2 -15.7 0.10", "O 98 (In2GaZn) 3.57 0.80 1.40 1.26 1.53 0.13", "O 101 (InGaZn) 3.71 4.89 5.37 5.01 5.58 0.46", "Ga 46 (4 O) 3.79 26.3 31.5 31.9 32.9 0.16"]}, "run_times": ["r²SCAN ground state, with core levels and field gradients, in VASP, 2 runs (167 to 168 atoms): 544 to 1,881 s each on 16 vCPUs (AMD EPYC, Intel Xeon).", "LAK ground state, with core levels and field gradients, in VASP (167 atoms): 727 s on 16 vCPUs (Intel Xeon).", "HSE06 ground state, with core levels and field gradients, in VASP (167 atoms): 3,942 s on 16 vCPUs (AMD EPYC)."]}